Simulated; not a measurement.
{"formula": "CuScSeS", "space_group": "C2/m", "property": "dielectric response", "method": {"name": "r²SCAN perturbation theory, at 0 K", "program": "dft", "known_error": "In our tests against measurements, in r²SCAN, electronic permittivities over 5, in transition metals' compounds, were typically 16% too high (12 crystals), and static ones under 20 in those compounds were 13% off (10, mostly measured at room temperature)."}, "notes": ["In our tests on crystals that have gaps under 1.5 eV and no Pb or Bi, the electronic permittivity was up to 40% off.", "Our six compounds of Cu had electronic permittivities 15 to 38% too high.", "The indices and the reflectance, at normal incidence, hold well below the gap and above the vibrations, and the polarisability is by Clausius and Mossotti's relation. A single permittivity is a mean over directions, and the single index and the reflectance follow from the mean electronic permittivity. The principal indices are listed lowest first, and the birefringence is their spread.", "Tensors have x along a and y in the plane of a and b, and a Born tensor is that of the atom at its site's listed position, with a row for each direction of the field.", "The listed frequencies are harmonic, at Γ and transverse, with each degenerate set given once. Stability away from Γ wasn't calculated.", "The remaining notes are on the crystal's structure and ground state.", "r²SCAN puts Cu's and Ag's filled d levels too high, so such a compound's gap is typically 0.6 to 1.1 eV too narrow, and can close."], "caution": "Some of these results are doubtful; see the notes after them.", "values": {"static_permittivity": 17.0, "electronic_permittivity": 9.55, "ionic_permittivity": 7.48, "refractive_index": 3.09, "principal_refractive_indices": [3.034, 3.094, 3.142], "birefringence": 0.108, "reflectance_below_the_gap": 0.261, "electronic_polarisability_Å3_per_formula_unit": 13.8, "static_permittivity_tensor": [[13.3, 0, -2.7], [0, 19.6, 0], [-2.7, 0, 18.2]], "electronic_permittivity_tensor": [[9.52, 0, 0.13], [0, 9.87, 0], [0.13, 0, 9.26]], "born_charges_e": [{"site": "Cu", "mean": 0.68, "tensor": [[0.74, 0, 0.23], [0, 0.48, 0], [0.17, 0, 0.83]]}, {"site": "Sc", "mean": 3.84, "tensor": [[3.07, 0, -0.67], [0, 4.39, 0], [-0.68, 0, 4.07]]}, {"site": "Se", "mean": -2.26, "tensor": [[-1.86, 0, 0.11], [0, -2.05, 0], [-0.12, 0, -2.88]]}, {"site": "S", "mean": -2.26, "tensor": [[-1.95, 0, 0.33], [0, -2.81, 0], [0.63, 0, -2.02]]}], "infrared_active_frequencies_cm-1": [100, 117, 160, 178, 188, 224, 274, 288, 312], "permittivity_that_each_adds": [0.06, 0.11, 0.44, 2.15, 1.81, 0.66, 0.65, 1.02, 0.59], "other_optical_frequencies_cm-1": [83, 89, 90, 97, 143, 157, 185, 206, 245, 271, 294, 296], "highest_polar_longitudinal_frequency_cm-1": 342}, "structure": {"cell": {"a": 13.948, "b": 3.779, "c": 6.601, "beta": 115.74}, "sites": [["Cu", "4i", 0.0648, 0, 0.3909], ["Sc", "4i", 0.2534, 0, 0.2649], ["Se", "4i", 0.1269, 0, 0.8069], ["S", "4i", 0.3655, 0, 0.6914]], "relaxed_in": "r²SCAN", "starting_structure": "a calculated one, made by putting other elements into a structure from the Materials Project or the Crystallography Open Database and relaxing it with the learned potential PET-OMat"}, "ground_state": {"method": "r²SCAN", "program": "dft", "energy_above_hull_meV_per_atom": 1, "magnetic_order": "none"}, "notes_on_the_results": {"notes": ["The k-mesh may be coarse for the vibrations. It wasn't refined further, since a small error in their forces would change the static permittivity by under 4%.", "The least direct gap is only 1.11 eV in r²SCAN, whose gaps are usually too narrow, so the electronic permittivity and the figures that grow with it may be too large. In our tests r²SCAN's ε∞ was 7% above measurement in GaAs, but 29% in Cu₂O, whose band edge has d states.", "Of the 7.48 that the ions add to the mean permittivity, 2.15 comes from the vibration at 178 cm⁻¹ (kinetic energy 66% Sc and 28% Se), 1.81 from that at 188 cm⁻¹ (51% Se, 24% Sc and 23% Cu) and 1.02 from that at 288 cm⁻¹ (81% S and 11% Cu). The lowest vibration that adds 0.1 or more is at 117 cm⁻¹ (66% Cu and 21% Sc), and adds 0.11. The polar vibrations' mean frequency, weighted by what each adds and taken over inverse squares, is 201 cm⁻¹.", "The lowest optical vibration's kinetic energy is 56% Cu and 26% Se, and the highest one's 58% Sc and 40% S.", "The structure's symmetry forbids piezoelectricity."]}, "run_times": {"this_property": ["r²SCAN DFPT Γ-point phonons, permittivity and Born charges with their ground state (8 atoms, 144 k-points, further k-points of its own for the field's response): 46 s on 16 vCPUs (AMD EPYC)."]}}